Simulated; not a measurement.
{"formula": "Ta2Te", "space_group": "P4/nmm", "property": "electron–phonon coupling and superconductivity", "method": {"name": "Harmonic phonons and their coupling to the electrons by linear response in r²SCAN, without spin–orbit coupling, and then the isotropic Eliashberg equations, with an assumed μ* of 0.13, the conventional value (arXiv:cond-mat/9604124), which we take at the phonons' root mean square energy", "program": "dft", "known_error": "In our tests on 39 superconductors it gave 0.3 to 5.5 times the measured transition temperature, and typically 1.3 times, on 20 its λ was typically 1.5 times the value inferred from experiment, and a few metals that hardly superconduct, or don't, got transitions of up to 12 K."}, "notes": ["The mesh of phonons stands for a supercell 11 Å wide. The electrons' smearing of 0.4 eV, with which the phonons were calculated, can hide a weak charge-density wave. For the sums over the Fermi surface, the phonons and their coupling were interpolated onto a much denser mesh.", "Our own script gets the gap at 0 K, which is Δ and not 2Δ, from the isotropic transition by Mitrović's fit, the coherence length from that gap, and the penetration depth from λ and the plasma energy, as means over directions for a crystal without defects."], "caution": "Some of these results are doubtful; see the notes after them.", "structure": {"origin_choice": 2, "cell": {"a": 3.447, "c": 10.876}, "sites": [["Ta", "2c", 0.25, 0.25, 0.0704], ["Ta", "2c", 0.25, 0.25, 0.7891], ["Te", "2c", 0.25, 0.25, 0.3513]], "relaxed_in": "r²SCAN+rVV10", "starting_structure": "a calculated one, made by putting other elements into a structure from the Materials Project or the Crystallography Open Database and relaxing it with the learned potential PET-OMat"}, "values": {"electron_phonon_coupling_lambda": 1.31, "lambda_by_the_element_that_moves": {"Ta": 0.82, "Te": 0.48}, "three_lowest_branches_share_of_lambda_percent": 47, "most_strongly_coupled_share_of_the_zone_that_gives_half_of_lambda_percent": 38, "superconducting_temperature_K": 11, "superconducting_temperature_at_other_mu_star_K": {"0.10": 13, "0.16": 9.8}, "superconducting_temperature_anisotropic_K": 12, "superconducting_temperature_by_mcmillans_formula_K": 11, "superconducting_temperature_by_allen_and_dynes_formula_K": 12, "superconducting_gap_meV": 2.0, "gap_spread_percent": 42, "london_penetration_depth_nm": 130, "coherence_length_nm": 9.1, "sommerfeld_coefficient_with_phonon_enhancement_mJ_per_K2_per_mol_of_formula_units": 16, "states_of_both_spins_at_fermi_level_per_eV_per_atom": 0.99, "plasma_energy_eV": 2.2, "root_mean_square_fermi_speed_1e6_m_per_s": 0.21, "coupling_weighted_logarithmic_mean_phonon_energy_meV": 11, "coupling_weighted_root_mean_square_phonon_energy_meV": 13, "lambda_times_mean_square_phonon_energy_meV2": 210, "phonon_energy_below_which_half_of_lambda_lies_meV": 10, "highest_phonon_energy_meV": 23}, "ground_state": {"method": "r²SCAN+rVV10", "program": "dft", "energy_above_hull_meV_per_atom": 2, "magnetic_order": "none"}, "notes_on_the_results": {"notes": ["The values aren't for the structure given, but for the one to which it relaxes again in r²SCAN without dispersion forces, where its volume is 3.1% larger and its cell's proportions change by 2%.", "The density of states is averaged over much less than 0.1 eV, and a mean over that range differs from it.", "The anisotropic transition temperature is from equations that let the gap vary over the Fermi surface, and follow the density of states away from the Fermi level. At a quarter of that temperature, the middle 90% of the states at the Fermi level have gaps of 1.74 to 2.65 meV, a spread of 42% of their mean.", "With an eighth of the points on the mesh for the Fermi surface, λ comes out within 1%, and the transition within 0.1 K. The density of states on the mesh for the Fermi surface is 5% above the converged one, so λ is probably about as much too high. The figure that is given for the states at the Fermi level is the converged one, and not the mesh's. The phonons' own mesh wasn't refined. At q = (0, 0, 0.5), q = (0.5, 0, 0.5) and q = (0.5, 0.5, 0.5) in the reciprocal axes of the cell that is given, where a distortion would double the primitive cell, the phonons are merely interpolated, so an instability there could be missed.", "Its λ is over 1.3, and one so large is often overstated. In our test, three compounds with one got about two to four times the λ that measurements give. The Fermi level lies on a narrow peak, where the density of states is 50% above its mean over about 0.2 eV either way. The smeared phonons don't feel that peak, and scattering would wash it out, so λ may be too high. Spin–orbit coupling is left out, which may matter with Ta."]}, "run_times": {"this_property": ["r²SCAN single point (6 atoms, 100 k-points): 5 s on 4 vCPUs (Intel Xeon 6975P-C).", "r²SCAN relaxation, 2 runs (6 atoms): 13 s (288 k-points, 6 steps) and 18 s (600 k-points, 4 steps) on 4 vCPUs (Intel Xeon 6975P-C).", "r²SCAN DFPT electron–phonon coupling with its ground state, Boltzmann resistivity and Eliashberg equations (6 atoms, 432 k-points, 16-point q-mesh, 8,192-point fine k- and q-mesh): 4.3 min on 60 vCPUs (Intel Xeon).", "Together these used 4.4 vCPU-hours."]}}